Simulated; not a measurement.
{"formula": "Na2CaCdF6", "space_group": "P2_1/c", "property": "spin–orbit splittings at the band edges", "method": {"name": "r²SCAN with spin–orbit coupling", "program": "dft", "known_error": "In our tests on 11 semiconductors with no atom heavier than tellurium, r²SCAN's split-off energies were typically 5% under the measured ones (in Carrier and Wei, arXiv:cond-mat/0403409), while its gaps are usually too narrow, and its spin splittings have had only one test against measurement (Sakano et al., arXiv:1205.3005)."}, "notes": ["The bands, and so the gap, were made self-consistent with spin–orbit coupling, with no atom moved.", "The crystal has an inversion, which with time reversal keeps every level twofold, so no band's spins are split.", "Coordinates of k are in the reciprocal axes of the conventional cell.", "The remaining notes are on the crystal's structure and ground state.", "The gap of a halide in r²SCAN is typically 25 to 35% too narrow, by our tests."], "values": {"r²SCAN_gap_without_the_coupling_eV": 5.59, "r²SCAN_gap_with_the_coupling_eV": 5.58, "valence_top_at": "zone-boundary point k = (0.5, 0, 0)", "conduction_bottom_at": "Γ", "valence_spin_splitting_meV": 0, "valence_spin_splitting_coefficient_α_eV_Å": 0, "conduction_spin_splitting_meV": 0, "conduction_spin_splitting_coefficient_α_eV_Å": 0}, "structure": {"cell": {"a": 5.718, "b": 5.945, "c": 10.034, "beta": 124.42}, "sites": [["Na", "4e", 0.2623, 0.0557, 0.7517], ["Ca", "2a", 0, 0, 0], ["Cd", "2d", 0.5, 0, 0.5], ["F", "4e", 0.1138, 0.0803, 0.2505], ["F", "4e", 0.2546, 0.6841, 0.0738], ["F", "4e", 0.3931, 0.1843, 0.0708]], "relaxed_in": "r²SCAN", "starting_structure": "a calculated one from the Alexandria database"}, "ground_state": {"method": "r²SCAN", "program": "dft", "energy_above_hull_meV_per_atom": 49, "magnetic_order": "none"}, "notes_on_the_results": {"notes": ["Without the coupling, neither edge is a threefold level that lies clear of the other bands, so no split-off energy is given."]}, "run_times": {"this_property": ["r²SCAN+SOC single point with band energies (20 atoms, 36 k-points, with a search for the band edges over many further k-points): 25 s on 16 vCPUs (Intel Xeon)."]}}